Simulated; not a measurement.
{"material": "amorphous Al₇₉Zr₂₁ oxide", "nominal_atomic_percent": {"Al": 30.33, "O": 61.61, "Zr": 8.06}, "how_its_cells_were_made": "The learned potential PET-MAD-S 1.6 cooled 6 melts of about 99 atoms (starting temperature 3500 to 4100 K) at 76 to 90 K/ps, with its pressure corrected to DFT's, to 45% of their starting temperature, and then to 300 K in a few ps. VASP, in r²SCAN+rVV10 without spin, then relaxed each glass's atoms and volume at 0 K. Springs kept the hot anions from pairing. So fast a quench leaves more disorder than a real glass has, and the composition may really crystallise or unmix.", "cell": "Number 3 of 6. One cell's values scatter about the glass's.", "atoms_in_the_cell": {"Al": 30, "O": 61, "Zr": 8}, "structure": {"method": "A learned potential's quench, last relaxed in r²SCAN+rVV10 by our DFT code.", "cubic_cell_side_angstrom": 10.171, "positions_angstrom": {"Al": [[2.01, 0.02, 5.05], [1.45, 5.35, 4.56], [4.02, 6.69, 9.2], [0.92, 1.5, 7.05], [1.11, 7.7, 2.94], [7.65, 0.35, 3.81], [0.49, 4.28, 7.43], [3.37, 10.15, 0.46], [5.08, 6.73, 6.76], [0.09, 2.2, 4.37], [1.73, 7.35, 6.99], [5.32, 8.09, 1.14], [0.86, 10.16, 2.1], [5.52, 3.77, 1.43], [5.08, 9.69, 8.55], [3.24, 2.08, 8.06], [4.76, 4.1, 4.39], [9.29, 9.21, 6.16], [9.67, 2.74, 1.02], [9.05, 5.4, 3.01], [8.69, 6.52, 6.95], [7.56, 8.38, 9.01], [4.65, 0.99, 2.81], [8.48, 8.2, 1.45], [6.73, 0.66, 1.07], [2.59, 3.93, 10.04], [0.48, 9.34, 9.37], [6.63, 8.89, 6.36], [1.06, 6.54, 10.01], [3.68, 8.32, 4.55]], "O": [[3.75, 0.66, 9.02], [7.26, 7.02, 6.05], [0.29, 0.26, 5.76], [9.26, 3.13, 9.38], [1.68, 2.99, 8.14], [8.28, 1.54, 0.67], [1.57, 9.86, 0.48], [4.77, 6.42, 0.67], [5.23, 8.04, 5.43], [0.47, 3.89, 3.84], [0.23, 6.35, 3.68], [0.16, 0.63, 8.39], [7.28, 2.59, 7.61], [3.07, 1.18, 1.83], [5.95, 8.18, 7.98], [10.13, 2.78, 6.25], [6.94, 7.97, 0.49], [8.1, 9.45, 7.49], [4.01, 3.15, 9.35], [8.53, 1.83, 4.38], [1.7, 9.34, 3.42], [1.75, 1.69, 4.35], [8.99, 9.14, 9.91], [3.47, 7.06, 7.51], [1.27, 3.36, 0.89], [5.78, 2.05, 1.7], [7.61, 9.78, 2.23], [6.0, 0.76, 4.04], [3.66, 4.04, 1.44], [5.06, 5.55, 5.37], [6.54, 4.16, 0.01], [4.14, 2.5, 3.78], [4.92, 7.59, 2.92], [9.58, 6.64, 0.68], [2.61, 1.04, 6.65], [4.16, 8.54, 9.82], [6.08, 3.14, 5.25], [8.9, 4.26, 1.64], [5.56, 0.14, 6.88], [1.39, 5.51, 6.34], [5.55, 4.86, 2.92], [7.91, 9.29, 5.03], [10.0, 7.65, 6.51], [7.95, 4.94, 4.36], [7.92, 6.87, 2.71], [8.89, 4.79, 6.95], [4.38, 2.85, 6.96], [0.28, 5.31, 8.91], [1.22, 7.88, 8.75], [8.12, 6.73, 8.59], [2.36, 8.59, 5.83], [3.78, 10.13, 4.36], [0.21, 1.63, 2.37], [1.91, 6.97, 1.47], [5.0, 9.86, 1.5], [9.97, 8.73, 2.22], [5.32, 5.64, 8.18], [2.63, 6.97, 3.92], [2.94, 4.58, 3.86], [6.53, 0.25, 9.47], [2.63, 5.63, 9.62]], "Zr": [[2.24, 2.86, 2.73], [8.62, 5.13, 9.85], [8.35, 1.3, 8.86], [5.67, 3.74, 8.36], [3.58, 6.02, 2.27], [7.98, 3.4, 5.67], [4.76, 1.4, 5.57], [6.5, 6.58, 4.12]]}}, "density": {"method": "The volume that VASP's r²SCAN+rVV10 gave after the learned potential's quench.", "known_error": "It was 4% from the measured density (root mean square) in 45 oxide glasses and dense films.", "g_per_cm3": 3.97}, "thermal_conductivity": {"method": "Calculated by the harmonic theory of Allen and Feldman, in r²SCAN+rVV10 without spin, by our plane-wave PAW DFT code. That relaxed the cell's atoms again at its volume, to 0.003 eV/Å, and found its force constants by perturbation theory, at 500 eV and Γ. They were interpolated to 4×4×4 wavevectors, with the long-ranged forces of the Born charges. A mode's diffusivity sums its couplings to the others by the heat flux, and we gave that sum's delta function a Gaussian's standard deviation of 1.5 meV, which is four spacings of the lower half of the modes. The modes have Bose–Einstein statistics, and the structure is frozen at every temperature. Anharmonicity, the long free paths of sound waves, any electrons' heat and a film's interfaces are left out.", "known_error": "It usually reads low, and it failed its check on films. For about 55 bulk oxide glasses at room temperature, it gave a median 0.8 of the measured value, and 0.65 to 1.1 for eight in ten. About a quarter of those were measured as diffusivities, which we multiplied by our own heat capacities. For 19 oxide and nitride films the median was 0.8 too, but that range was 0.5 to 1.6, and it predicted the changes between one laboratory's films no better than assuming none. In–Zn and In–Ga–Zn oxides read 0.45 to 0.75, and no oxide of Hf or Zr could be checked. Other temperatures are nearly unchecked, and the cold values can be much lower still, as Si₃N₄'s was at 100 K.", "cautions": ["Some of these results are doubtful; see the notes after them."], "at_300_k_w_per_m_k": 1.38, "along_x_y_and_z_at_300_k_w_per_m_k": [1.35, 1.41, 1.37], "by_temperature_w_per_m_k": {"100 K": 0.512, "150 K": 0.818, "200 K": 1.06, "250 K": 1.24, "300 K": 1.38, "400 K": 1.55, "500 K": 1.65, "600 K": 1.71}, "notes_on_the_results": {"cautions": ["In this cell, halving or doubling the Gaussian changes the value at 100 K by 10%."]}}, "dielectric_response": {"method": "Perturbation theory in r²SCAN+rVV10 by our DFT code, on a shifted 2×2×2 mesh, with the ions' part from the harmonic modes at Γ. One soft mode can dominate that part in a cell.", "known_error": "These weren't themselves checked against measurements. In 356 oxide cells both constants were a median 2% above those of a method in VASP, whose static constant erred by about 25% against measured oxides. That one was 1.6 to 1.8 times too high for five of nine films with much La or Zr, and only 0.4 to 0.6 of the four highest measured constants, those of Nb₂O₅, SrTa₂O₆, LaLuO₃ and a bismuth borate.", "electronic_dielectric_constant": 3.36, "static_dielectric_constant": 15.8, "mean_born_charges_e": {"Al": 2.92, "O": -2.04, "Zr": 4.59}}, "run_times": ["r²SCAN+rVV10 relaxation, perturbation theory with a field and Allen–Feldman sums in our DFT code (99 atoms): 375 s on 16 vCPUs (AMD EPYC)."]}